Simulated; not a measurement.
{"formula": "Sr2PtGa", "space_group": "R3m", "property": "orbital make-up of the electronic states", "method": {"name": "r²SCAN+rVV10, with Löwdin's projections of the states", "program": "our DFT code", "known_error": "In our tests on 61 crystals, our DFT code and VASP agreed within 0.05 eV on a centre and 1 point on a share nine times in ten, but another choice of orbitals often changes a share by 10 to 60% of itself, and typically moves a centre by 0.1 eV, or by 0.3 for an early metal's d and 0.7 for a metal's p."}, "notes": ["Our DFT code projects the states on free atoms' orbitals, made orthogonal by Löwdin's method, and our own script averages over energy, so counts and shares are approximate.", "A shell's centre is the mean energy of the middle 80% of its filled states, over all its element's atoms, and its marks are the means around their 10% and 90% points. Its count includes its share of the bonds, so a formally empty shell has one too.", "Energies are from the Fermi level, and states are counted down to −12 eV, or −17 for Ga 4s and Ga 4p. A shell may have gaps between its marks, so its centre is a mean and needn't be a level. Weight in a distant band can pull a mark far out, and the centre too.", "Densities of states are of both spins, and are converged to about 5%, except beside narrow peaks and in dips. Those at the Fermi level are averaged over about 0.1 eV, so beside a steep edge they take in its tail.", "The rest of the states lies in shells that aren't named, such as most elements' outer s, or in no orbital, as between the atoms. Most metals' empty p shells aren't projected on, so their neighbours' counts and shares take in part of that weight.", "The empty d shell of Sr is projected on for the shares, and not for the counts.", "The d shell of Sr is wide enough to take in part of the neighbours' states, so its weight at the Fermi level can be too high.", "These states are calculated without spin–orbit coupling, which would split Pt 5d."], "values": {"filled_shells": {"Pt 5d": {"electrons_per_atom": 9.2, "centre_eV": -3.33, "lower_mark_eV": -4.3, "upper_mark_eV": -2.4}, "Ga 4s": {"electrons_per_atom": 1.5, "centre_eV": -6.41, "lower_mark_eV": -8.0, "upper_mark_eV": -1.4}, "Ga 4p": {"electrons_per_atom": 2.7, "centre_eV": -2.49, "lower_mark_eV": -4.4, "upper_mark_eV": -0.2}}, "states_at_the_fermi_level_per_eV_per_atom": 0.85, "mean_states_per_eV_per_atom_in_ranges_from_the_fermi_level": {"−1.5 to 0 eV": 0.51, "−0.3 to 0 eV": 0.79, "0 to 0.3 eV": 0.73, "0 to 1.5 eV": 0.77}, "shares_at_the_fermi_level_percent": {"Sr 4d": 40, "Ga 4p": 33, "Pt 5d": 9, "Ga 4s": 2, "the rest": 16}, "states_at_the_fermi_level_per_eV_per_atom_of_its_element": {"Sr 4d": 0.69, "Pt 5d": 0.31, "Ga 4s": 0.068, "Ga 4p": 1.12}}, "structure": {"cell": {"a": 4.386, "c": 23.987}, "sites": [["Sr", "3a", 0, 0, 0], ["Sr", "3a", 0, 0, 0.1687], ["Pt", "3a", 0, 0, 0.4176], ["Ga", "3a", 0, 0, 0.751]], "relaxed_in": "r²SCAN+rVV10", "starting_structure": "a calculated one from the Alexandria database"}, "ground_state": {"method": "r²SCAN+rVV10", "program": "our DFT code", "energy_above_hull_meV_per_atom": 22, "magnetic_order": "none"}, "notes_on_the_results": {"notes": ["Within 1.5 eV of the Fermi level the density of states, per eV and atom and averaged over about 0.1 eV, is highest (1.04) at the upper end of that range. Within 1.5 eV of the Fermi level it is lowest (0.19) at −1.45 eV."]}, "run_times": {"this_property": ["Our DFT code, r²SCAN+rVV10 single point with density of states, 2 runs (4 atoms, 10×10×10 k-mesh, 18×18×18 k-mesh for the density of states): 27 to 30 s each on 16 vCPUs (AMD EPYC).", "Of these, the runs added for the analysis of the shells (methods run: r²SCAN+rVV10) used 7.2 vCPU-minutes.", "Of these, the runs added for the analysis of the Fermi level (methods run: r²SCAN+rVV10) used 8.0 vCPU-minutes.", "A calculation may also rest on runs that weren't added for it."]}}